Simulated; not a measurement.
{"formula": "CaNi2RuO6", "space_group": "R3", "property": "altermagnetism and spin splitting", "method": {"name": "r²SCAN+U (U = 2.4 eV on Ni)", "program": "dft", "known_error": "Its classing of a given order agreed with a second analysis for all 137 antiferromagnets in our tests, so it is as sure as the calculated order and structure."}, "notes": ["These values belong to the calculated collinear order, which may well not be the real one, and another order would have others.", "The remaining notes are on the crystal's structure and ground state.", "r²SCAN+U can choose the wrong magnetic order, or give one to a crystal that really has none."], "caution": "The crystal's structure or ground state is in some doubt; see the notes after the results.", "structure": {"cell": {"a": 5.164, "c": 14.145}, "sites": [["Ca", "3a", 0, 0, 0], ["Ni", "3a", 0, 0, 0.2073], ["Ni", "3a", 0, 0, 0.7217], ["Ru", "3a", 0, 0, 0.5218], ["O", "9b", 0.0046, 0.3258, 0.124], ["O", "9b", 0.0808, 0.7261, 0.2784]], "relaxed_in": "r²SCAN+U (U = 2.4 eV on Ni)", "starting_structure": "a calculated one from the Alexandria database"}, "values": {"is_altermagnet": false, "largest_spin_moment_within_a_sphere_μB": 1.6}, "ground_state": {"method": "r²SCAN+U", "program": "dft", "energy_above_hull_meV_per_atom": 77, "magnetic_order": "antiferromagnetic", "kind_of_order_is_decided_in_this_method": false}, "notes_on_the_results": {"notes": ["In the calculated order, spins are opposed in all of the Ni2–Ru pairs at 2.83 Å and in 1/3 of the Ni1–Ru pairs at 2.99 Å. An element's sites are numbered as they come in the structure. The real crystal's pattern can be another.", "It isn't an altermagnet, since a translation takes one spin's atoms to the other's, which makes the two spins' bands the same at every k-point. None of the orders that were searched is one.", "The remaining notes are on the crystal's structure and ground state.", "The magnetic order is in doubt, since the runs that ranked the orders may have filled the orbitals differently.", "In its magnetic order, a distortion strains the crystal by up to 1.7% and shifts atoms by up to 0.08 Å, which is averaged out in the structure that is given.", "The crystal has moments on Ru, which has no U, and in our tests on such compounds the gap in r²SCAN+U was typically a third of HSE06's.", "The ground state leaves out spin–orbit coupling, which is strong on Ru, and can change or remove the moments, and with them the order and any gap."]}}